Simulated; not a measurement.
{"formula": "MnNi4Pt4", "space_group": "I4/mmm", "property": "electric field gradients and quadrupole couplings", "method": {"name": "r²SCAN", "program": "our DFT code", "known_error": "These runs use our DFT code's usual PAW data, as the ground state did."}, "notes": ["The gradients are for atoms at rest. Vzz is the tensor's principal value of largest size. A coupling is the size of eQVzz/h, for the isotope's tabulated quadrupole moment Q (Stone, IAEA, INDC(NDS)-0833, 2021).", "Spin–orbit coupling is left out, which can move the gradients at and beside Pt. In our tests it moved some heavy elements' by next to nothing, and Bi's in Bi₂Se₃ by over half.", "We haven't compared a gradient at Pt with measurement, so the known error doesn't cover it.", "The gradients are those of the magnetic state, whose order, uneven filling of the orbitals or slight distortion can give a site a gradient or an asymmetry that the structure's symmetry forbids. Where it makes a site's atoms differ, the largest is given. An NQR line leaves out the hyperfine field of that order, which would split it.", "The remaining notes are on the crystal's structure and ground state.", "r²SCAN can give a metal moments that are too large, or that the real one lacks, and can choose the wrong order."], "caution": "Some of these results are doubtful; see the notes after them.", "values": {"sites": {"Mn": {"Vzz_1e21_V_per_m2": 3.11, "asymmetry": 0.0, "isotope": "55Mn", "quadrupole_coupling_size_MHz": 24.8, "highest_NQR_line_MHz": 7.44}, "Ni": {"Vzz_1e21_V_per_m2": 2.31, "asymmetry": 0.66, "isotope": "61Ni", "quadrupole_coupling_size_MHz": 9.03, "highest_NQR_line_MHz": 4.84}, "Pt": {"Vzz_1e21_V_per_m2": -2.46, "asymmetry": 0.03, "Vzz_axis": "along c"}}}, "structure": {"cell": {"a": 7.923, "c": 3.772}, "sites": [["Mn", "2a", 0, 0, 0], ["Ni", "8h", 0.336, 0.336, 0], ["Pt", "8i", 0.3213, 0, 0]], "relaxed_in": "r²SCAN", "starting_structure": "a calculated one from the Alexandria database"}, "ground_state": {"method": "r²SCAN", "program": "our DFT code", "energy_above_hull_meV_per_atom": 34, "magnetic_order": "ferromagnetic"}, "notes_on_the_results": {"notes": ["By Löwdin's projections in our DFT code, Pt's d orbitals hold 9.06 electrons, and dxy + dx²−y² − (dxz + dyz)/2 − dz² is +0.02, with z along the axis of Vzz. These counts move charge from anions to cations, so they compare only between sites with like neighbours, and to about 0.03 electron. A positive imbalance makes Vzz more positive, but uneven p orbitals, which aren't counted, often outweigh it.", "The gradient at Pt is what is left of large parts that cancel.", "The gradient at Ni is less sure than the known error says. In our repeats of gradients over 0.3 × 10²¹ V/m² that passed our other checks, our DFT code's and VASP's sizes differed by over a quarter at 17 of 48 sites of Ni, against 4% of the sites of most other elements.", "At Mn and Ni, a coarser mesh of k-points may change the gradient by up to a quarter, or by 0.04 × 10²¹ V/m² where it is small."]}, "run_times": {"this_property": ["Our DFT code, r²SCAN single point with electric field gradients (9 atoms, 3,993 k-points, spin-polarised): 67 s on 16 vCPUs (Intel Xeon).", "Our DFT code, r²SCAN single point with electric field gradients on a coarser k-mesh as a check, 3 runs (9 atoms, 1,536 k-points, spin-polarised): 2.8 to 3.3 min each on 4 vCPUs (Intel Xeon), summing to 9.1 min.", "Our DFT code, r²SCAN search for the lowest filling of the orbitals with electric field gradients on a coarser k-mesh as a check (9 atoms, 1,536 k-points, spin-polarised): 3.2 min on 4 vCPUs (Intel Xeon).", "Our DFT code, r²SCAN single point (9 atoms, 1,029 k-points, spin-polarised): 66 s on 16 vCPUs (AMD EPYC).", "Together these used 85 vCPU-minutes."]}}